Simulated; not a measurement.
{"formula": "Y3Co2Sn4", "space_group": "C2/m", "property": "magnetic ordering temperature, exchange couplings and magnons", "method": {"name": "r²SCAN linear response, with a classical Monte Carlo", "program": "The DFT code and UppASD 6.0.2"}, "notes": ["The spins are turned slightly, with all the electrons free to relax, and the energy is mapped on E = −Σ J e·e over pairs of unit vectors, so a positive J favours parallel spins.", "The model leaves out anisotropy, which can hold a collinear order against a small gain.", "The Curie–Weiss temperature is much rougher than an ordering temperature, and can have the wrong sign where couplings compete.", "A coupling's neighbours are the number of such pairs that an atom of its first site has, on average.", "The values leave out spin–orbit coupling.", "The remaining notes are on the crystal's structure and ground state.", "r²SCAN puts the magnetic metals Cr, Fe and Co too low in energy beside many of their compounds, so one that has been made can seem unstable, most of all where that element is among its competing phases.", "r²SCAN can give a metal moments that are too large, or that the real one lacks, and can choose the wrong order."], "caution": "Some of these results are doubtful; see the notes after them.", "structure": {"cell": {"a": 11.203, "b": 4.472, "c": 8.591, "beta": 107.37}, "sites": [["Y", "2a", 0, 0, 0], ["Y", "4i", 0.3662, 0, 0.3157], ["Co", "4i", 0.3048, 0, 0.6234], ["Sn", "4i", 0.088, 0, 0.3917], ["Sn", "4i", 0.297, 0, 0.9197]], "relaxed_in": "r²SCAN", "starting_structure": "a calculated one from the Alexandria database"}, "values": {"neel_temperature_K": null, "mean_field_temperature_K": null, "curie_weiss_temperature_K": -169, "model_keeps_the_order": false, "magnon_bandwidth_meV": null, "mean_spins_with_what_they_induce_μB": {"Co": 1.42}, "chief_couplings": [{"pair": "Co–Co", "distance_Å": 3.07, "neighbours": 1, "spins": "parallel", "J_meV": 1.7}, {"pair": "Co–Co", "distance_Å": 3.07, "neighbours": 1, "spins": "opposed", "J_meV": -1.0}, {"pair": "Co–Co", "distance_Å": 4.47, "neighbours": 2, "spins": "opposed", "J_meV": -18.2}, {"pair": "Co–Co", "distance_Å": 6.52, "neighbours": 1, "spins": "parallel", "J_meV": 2.9}, {"pair": "Co–Co", "distance_Å": 7.01, "neighbours": 2, "spins": "parallel", "J_meV": 2.5}, {"pair": "Co–Co", "distance_Å": 7.03, "neighbours": 2, "spins": "half opposed", "J_meV": -5.1}, {"pair": "Co–Co", "distance_Å": 7.29, "neighbours": 1, "spins": "parallel", "J_meV": -4.8}, {"pair": "Co–Co", "distance_Å": 7.29, "neighbours": 1, "spins": "opposed", "J_meV": -2.6}, {"pair": "Co–Co", "distance_Å": 8.01, "neighbours": 2, "spins": "parallel", "J_meV": 4.6}]}, "ground_state": {"method": "r²SCAN", "program": "dft", "energy_above_hull_meV_per_atom": 37, "magnetic_order": "antiferromagnetic"}, "notes_on_the_results": {"notes": ["In this calculation it is a metal.", "All of one atom's couplings add up to: Co +51.1 meV. In such a sum each counts as positive where it favours this order. The model fades them out between 12 and 24 Å, and each sum is of the faded ones, though the chief couplings are given whole. Pairs that the crystal's symmetry relates have different couplings in this order, which no Heisenberg model on a rigid lattice would give. One cause may be that the order strains the cell, so that the pairs' lengths differ from those listed by up to 0.04 Å. The couplings are therefore averaged, and then add up to: Co +54.8 meV. In the model, parallel spins lie 49 meV per spin above this order, with the structure held.", "This order isn't quite stable in the model, but cooling it in UppASD finds nothing that is lower by a thousandth of its energy. That is for the averaged couplings. With those that were calculated, a small turn lowers this order's energy markedly, so a canted state or another order may lie lower.", "In a classical Monte Carlo (UppASD) it orders at 125 K, against 212 K in mean field. In one direction the order has next to no stiffness, so the Monte Carlo's figure depends much on the shape of the sample that was simulated, and isn't given as a value.", "Magnons, by UppASD's linear spin-wave theory without anisotropy: their band is 101 meV wide, and long waves travel at 51 km/s in the fastest direction. The long waves' speed in the slowest direction couldn't be settled. The higher magnons would be broadened by the electrons' spin flips.", "Since the couplings that were calculated leave this order far from stable, neither its ordering temperatures nor its magnons count as values.", "The response is on a k-mesh of 240 points, with a smearing of 0.1 eV.", "A metal's distant couplings converge slowly. In our test on 142 metals of up to 16 atoms, by the force theorem, a k-mesh 1.5 times as fine, with the couplings faded out by 36 Å, changed the mean-field temperature by a median 1%. It changed those stiffnesses and magnon speeds that we would give as values by a median 3%, and one in ten by over 14%, and it reversed the order's stability against small turns in 9 of the metals.", "The remaining notes are on the crystal's structure and ground state.", "In its magnetic order, a distortion shifts atoms by up to 0.02 Å, which is averaged out in the structure that is given."]}, "run_times": {"this_property": ["r²SCAN single point (18 atoms, 45 k-points, spin-polarised, light settings): 13 s on 16 vCPUs (AMD EPYC).", "r²SCAN single point with exchange couplings (18 atoms, 240 k-points, spin-polarised): 19 min on 16 vCPUs (Intel Xeon).", "UppASD, classical Heisenberg Monte Carlo temperature scan with the model's ground state and spin waves (4 spins and 1,122 couplings per cell, supercells of some thousands of spins): 8.8 min on 2 vCPUs (AMD EPYC).", "Together these used 5.4 vCPU-hours."]}}